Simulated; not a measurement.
{"formula": "KNa2SbF6", "space_group": "R3", "property": "band gap", "method": {"name": "HSE06, without phonons or spin–orbit coupling, but for the values that name the coupling", "program": "dft"}, "notes": ["HSE06's band edges were sought on its k-mesh, at points where the ground state's bands lie at or near their edges, and where its own levels pointed to a narrower gap. So a place that symmetry doesn't fix is usually taken from those bands, and is only rough.", "The change that spin–orbit coupling makes to the gap is from HSE06 made self-consistent with it.", "Coordinates of k are in the reciprocal axes of the conventional cell."], "structure": {"cell": {"a": 6.116, "c": 14.17}, "sites": [["K", "3a", 0, 0, 0], ["Na", "3a", 0, 0, 0.2313], ["Na", "3a", 0, 0, 0.7433], ["Sb", "3a", 0, 0, 0.515], ["F", "9b", 0.0382, 0.3394, 0.8123], ["F", "9b", 0.1055, 0.6971, 0.2812]], "relaxed_in": "r²SCAN", "starting_structure": "a calculated one from the Alexandria database"}, "values": {"band_gap_eV": 5.92, "gap_type": "indirect", "valence_top_at": "near k = (0, 0.39, 1.37)", "conduction_bottom_at": "zone-boundary point k = (0, 0, 1.5)", "least_direct_gap_eV": 5.99, "least_direct_gap_at": "zone-boundary point k = (0, 0, 1.5)", "band_gap_with_spin_orbit_eV": 5.89, "least_direct_gap_with_spin_orbit_eV": 5.95}, "ground_state": {"method": "r²SCAN", "program": "dft", "energy_above_hull_meV_per_atom": 35, "band_gap_eV": 5.05, "band_gap_with_spin_orbit_eV": 5.01, "magnetic_order": "none"}, "notes_on_the_results": {"on_the_method": {"known_error": "In our tests on ten ionic halides to which it gave 4 to 6 eV, HSE06 was 1.1 to 2.6 eV narrower than the measured band gap."}}, "run_times": {"this_property": ["HSE06 single point with band energies, 2 runs (10 atoms): 11 s (3×3×3 k-mesh, bands at 2 k-points) and 24 s (50 k-points, bands at 4 k-points) on 16 vCPUs (Intel Xeon).", "HSE06+SOC single point with band energies (10 atoms, 3×3×3 k-mesh, bands at 2 k-points): 1.9 min on 16 vCPUs (Intel Xeon).", "Together these used 40 vCPU-minutes."]}}